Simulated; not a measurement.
{"formula": "Rb2PdI2Br4", "space_group": "I4/mmm", "property": "Raman spectrum", "method": {"name": "harmonic modes at Γ, from force constants by displacements in r²SCAN+rVV10, and Born charges and Raman tensors by perturbation theory in r²SCAN, with Placzek's formula for a powder's areas at 532 nm and 300 K, off resonance", "program": "The DFT code, with our own scripts for the modes, their symmetries and their areas", "known_error": "In our tests on 40 insulators, half of 110 measured Raman lines were met within 1.4%, and nine in ten within 7%; the line of largest area was the one that is measured strongest in 8 of 10 crystals (whose spectra we took from memory), and no efficiency was set against a measured one."}, "notes": ["Strongest means of largest area. Widths aren't calculated, and a narrow line may stand taller.", "Only a few kinds of bond are examined in naming a mode's motion, so it may also stretch others.", "The values leave out spin–orbit coupling.", "The remaining notes are on the crystal's structure and ground state.", "With spin–orbit coupling a gap in r²SCAN+rVV10 is usually too narrow, so it needn't be nearer the real one than the gap without."], "caution": "Some of these results are doubtful; see the notes after them.", "values": {"lines_allowed_by_symmetry": 8, "strongest_line_cm-1": 131, "strongest_line_percent_of_area": 99, "strongest_line_efficiency_1e-9_per_cm_per_sr": 4500000, "total_efficiency_1e-9_per_cm_per_sr": 4500000, "lines": [{"frequency_cm-1": 31, "symmetry": "Eg", "area_percent_of_strongest": null, "kinetic_energy_and_motion": "Rb 70%, Br 28%"}, {"frequency_cm-1": 55, "symmetry": "Eg", "area_percent_of_strongest": "<1", "kinetic_energy_and_motion": "I 46%, Br 33%, Rb 20%"}, {"frequency_cm-1": 64, "symmetry": "B1g", "area_percent_of_strongest": "<1", "kinetic_energy_and_motion": "Rb 95%"}, {"frequency_cm-1": 70, "symmetry": "Eg", "area_percent_of_strongest": "<1", "kinetic_energy_and_motion": "I 53%, Br 38%"}, {"frequency_cm-1": 109, "symmetry": "B1g", "area_percent_of_strongest": "<1", "kinetic_energy_and_motion": "Br 95%; bends PdBr₄ groups"}, {"frequency_cm-1": 131, "symmetry": "A1g", "area_percent_of_strongest": 100, "kinetic_energy_and_motion": "I 95%; stretches I–I"}, {"frequency_cm-1": 179, "symmetry": "B2g", "area_percent_of_strongest": "<1", "kinetic_energy_and_motion": "Br 100%; stretches Pd–Br antisymmetrically"}, {"frequency_cm-1": 197, "symmetry": "A1g", "area_percent_of_strongest": "<1", "kinetic_energy_and_motion": "Br 95%; stretches Pd–Br symmetrically"}], "optical_modes_by_where_symmetry_allows_them": {"Raman": "2A1g + 2B1g + B2g + 3Eg", "infrared": "3A2u + 4Eu", "neither Raman nor infrared": "A2g + B1u"}, "mean_electronic_permittivity": 9.98}, "structure": {"cell": {"a": 8.266, "c": 8.796}, "sites": [["Rb", "4d", 0, 0.5, 0.25], ["Pd", "2a", 0, 0, 0], ["I", "4e", 0, 0, 0.3364], ["Br", "8h", 0.2101, 0.2101, 0]], "relaxed_in": "r²SCAN+rVV10", "starting_structure": "a measured one from the Crystallography Open Database"}, "ground_state": {"method": "r²SCAN+rVV10", "program": "dft", "energy_above_hull_meV_per_atom": 7, "magnetic_order": "none"}, "notes_on_the_results": {"notes": ["Its lines under 50 cm⁻¹ aren't counted among the strongest, in the shares or in the efficiencies. They lie close to the laser's own line, and their areas go nearly as the inverse square of an unsure frequency. As calculated, and in percent of the strongest line above 50 cm⁻¹, the area is under 1 at 31 cm⁻¹.", "In the vibration at 131 cm⁻¹, with the largest move of an atom taken as 0.1 Å, the first-order changes of length include +0.02 Å for Pd–Br (2.46 Å long), +0.20 Å for I–I (2.88 Å long) and −0.10 Å for Pd–I (2.96 Å long).", "With a least direct gap of only 0.75 eV in r²SCAN+rVV10, the Raman strengths are rough, and in our test a gap of 1.2 eV gave ZnO the wrong strongest line. They grow fast as a gap narrows, so any error in the gap shows in them, and a laser of 2.33 eV that is near the real gap, or above it, gives other strengths, by resonance.", "A separate calculation of its harmonic spectrum, by frozen waves, found no imaginary mode at its own wavevectors.", "The remaining notes are on the crystal's structure and ground state.", "Its volume ends 6% smaller than in the measured structure from which it began, which is beyond the usual error.", "In r²SCAN+rVV10, a gap as narrow as this crystal's is often half the real one, or less."]}, "run_times": {"this_property": ["r²SCAN+rVV10 finite-difference Γ-point phonons with their ground state (9 atoms, 5×5×5 k-mesh): 45 s on 16 vCPUs (AMD EPYC).", "r²SCAN DFPT permittivity and Born charges with their ground state (9 atoms, 5×5×5 k-mesh, 7×7×7 k-mesh for the density and further k-points of its own for the field's response): 65 s on 16 vCPUs (AMD EPYC).", "r²SCAN DFPT Raman tensors and χ⁽²⁾ with their ground state (9 atoms, 4×4×4 k-mesh, 8×8×8 k-mesh for the density and further k-points of its own for the field's response): 13 min on 16 vCPUs (Intel Xeon).", "Together these used 4.0 vCPU-hours."]}}